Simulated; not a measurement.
{"formula": "YF3", "space_group": "Pnma", "property": "a dopant's or impurity's charge states, levels and formation energy", "of": {"defect": "Cu on Y's site"}, "series": ["Guests on Y's site in YF3 (Pnma)", "Cu on Y's site in different crystals"], "results": {"r²SCAN": {"method": {"name": "r²SCAN supercell at one k-point, searched from several starting structures in PBEsol, corrected for its size, and set against HSE06's band edges", "program": "VASP 6.6.1 for the supercells and the alignment of the band edges, and our DFT code for the host's permittivities, gap in HSE06 and competing phases, with our own scripts for the search, the relaxations and the size correction", "known_error": "As it's run here, against 45 measured levels of 3d metals on a site (19 in Si or Ge), this method was 0.21 eV off on average, or 17% of the gap (101% at worst), and mostly too high, where guessing mid-gap is 24% off. Any that it didn't find in the gap (8) count as at its edge. That missed our pass mark, since it often mistook the change from one guest to another. As it's run here, 30 levels of 3d metals were 0.19 eV from measured ones on average, or 22% of their mean depth, and mostly too high. Any that it didn't find in the gap (1) count as at its edge. The tests of the method as it's run here weren't blind: the calculation, and our rules for which values count, were refined after results on those cases had been seen, though nothing was fitted to them. With earlier builds and no larger supercell, a blind test passed our mark on 28 levels of Ti to Cu, nearly all in tetrahedral semiconductors, whose depths were 0.18 eV from measured ones on average (21% of the mean depth), though both in gaps of over 3.5 eV were 0.8 eV too high. Formation energies were checked only for 8 interstitial 3d metals in Si, and were 0.43 eV (16%) from measured ones on average, and mostly too low.", "formation_energies": "They are VASP's, and aren't shifted to our DFT code's, since no repeat in that code gave one. Only one of the host's elements is set by our DFT code's formation energy of the host. VASP's PAW files here are lighter, and on 247 binary compounds such files' formation energies differed from our DFT code's by 2% on average, but by up to 0.6 eV an ion in oxides."}, "values": {"stable_charges": null, "transition_levels": null, "formation_energy_with_fermi_level_at_valence_band_top_eV": null, "formation_energy_with_fermi_level_in_mid_gap_eV": null}}, "HSE06": {"method": {"name": "HSE06 supercell at one k-point, with the atoms relaxed from where r²SCAN left them after a search in PBEsol, and also from where the other hybrid did, and corrected for its size", "program": "Our DFT code, after the semilocal runs in VASP 6.6.1, with our own scripts for the search, the relaxations and the size correction", "known_error": "As it's run here, against 45 measured levels of 3d metals on a site (19 in Si or Ge), this method was 0.18 eV off on average, or 16% of the gap (101% at worst), where guessing mid-gap is 24% off. Any that it didn't find in the gap (7) count as at its edge. That missed our pass mark, since it often mistook the change from one guest to another. As it's run here, 30 levels of 3d metals were 0.18 eV from measured ones on average, or 21% of their mean depth. Any that it didn't find in the gap (5) count as at its edge. The tests of the method as it's run here weren't blind: the calculation, and our rules for which values count, were refined after results on those cases had been seen, though nothing was fitted to them."}, "values": {"stable_charges": null, "transition_levels": null}}, "DD-RSH-CAM": {"method": {"name": "DD-RSH-CAM supercell at one k-point, with the atoms relaxed from where r²SCAN left them after a search in PBEsol, and also from where the other hybrid did, and corrected for its size", "program": "Our DFT code, after the semilocal runs in VASP 6.6.1, with our own scripts for the search, the relaxations and the size correction", "known_error": "As it's run here, against 42 measured levels of 3d metals on a site (19 in Si or Ge), this method was 0.23 eV off on average, or 19% of the gap (89% at worst), where guessing mid-gap is 24% off. Any that it didn't find in the gap (7) count as at its edge. That missed our pass mark, since it often mistook the change from one guest to another. It gave no value for 3 more. As it's run here, 27 levels of 3d metals were 0.44 eV from measured ones on average, or 51% of their mean depth. We count that as a miss. Any that it didn't find in the gap (7) count as at its edge. It gave no value for 3 more, which may be the harder ones. The tests of the method as it's run here weren't blind: the calculation, and our rules for which values count, were refined after results on those cases had been seen, though nothing was fitted to them."}, "values": {"stable_charges": null, "transition_levels": null}}}, "explaining_quantities": {"about": "These are for the first supercell, and the charges that came out stable, except those whose energy is only an estimate. Each functional relaxes from the last one's structure, and stops once it's predicted to gain under 8 meV more (16 in r²SCAN, after its first step), so distances may be a few hundredths of an Å off its own minimum, or still the last one's. One k-point can split bonds that should be equal, by as much as 6% for a soft centre in a narrow gap, and so a splitting of that size doesn't show a real distortion. A guest's move off its site may be false too. Orbitals are Kohn–Sham ones at the supercell's one k-point, which misses the band edges, and count from that functional's own valence-band top with no correction for the cell's charge, so they aren't transition levels. The nearest atoms needn't all be bonded.", "host_band_edges_on_r²SCAN's_structure_with_the_mean_potentials_aligned": {"r²SCAN": {"valence_band_top_eV": 0.0, "conduction_band_bottom_eV": 8.68}, "HSE06": {"valence_band_top_eV": -1.09, "conduction_band_bottom_eV": 9.17}}, "r²SCAN": {"moments_and_shares": "within VASP's atomic spheres", "nearest_atoms_of_the_replaced_atom_Å": {"F": [2.29, 2.29, 2.29, 2.3, 2.3, 2.3, 2.3, 2.3, 2.5]}, "by_charge": {"+3": {"is_settled": false, "nearest_atoms_Å": {"F": [1.75, 1.76, 1.79, 1.79, 2.36, 2.44, 2.92, 2.96, 3.05]}, "guest_off_its_site_Å": 1.33, "largest_move_of_a_host_atom_Å": 1.89, "the_cell's_moment_μB": 1, "moment_on_the_guest_μB": 0.0, "highest_filled_orbital": {"eV": 0.05, "percent_on_the_guest": 0}, "lowest_empty_orbital": {"eV": 0.08, "percent_on_the_guest": 0}}, "+1": {"is_settled": false, "nearest_atoms_Å": {"F": [1.86, 1.92, 1.92, 1.94, 1.96, 2.66, 2.68, 2.8, 3.1]}, "guest_off_its_site_Å": 0.55, "largest_move_of_a_host_atom_Å": 0.33, "the_cell's_moment_μB": 3, "moment_on_the_guest_μB": 1.13, "highest_filled_orbital": {"eV": 0.16, "percent_on_the_guest": 0}, "lowest_empty_orbital": {"eV": 0.19, "percent_on_the_guest": 0}}, "0": {"is_settled": false, "nearest_atoms_Å": {"F": [1.88, 1.91, 1.93, 1.95, 1.97, 2.67, 2.71, 2.77, 3.11]}, "guest_off_its_site_Å": 0.52, "largest_move_of_a_host_atom_Å": 0.33, "the_cell's_moment_μB": 2, "moment_on_the_guest_μB": 1.12, "highest_filled_orbital": {"eV": 0.32, "percent_on_the_guest": 0}, "lowest_empty_orbital": {"eV": 0.84, "percent_on_the_guest": 61}}, "-1": {"is_settled": false, "nearest_atoms_Å": {"F": [1.92, 1.95, 1.96, 1.96, 2.75, 2.75, 2.79, 2.79, 2.85]}, "guest_off_its_site_Å": 0.83, "largest_move_of_a_host_atom_Å": 0.25, "the_cell's_moment_μB": 1, "moment_on_the_guest_μB": 0.78, "highest_filled_orbital": {"eV": 1.23, "percent_on_the_guest": 83}, "lowest_empty_orbital": {"eV": 3.14, "percent_on_the_guest": 81}}, "-2": {"is_settled": false, "no_atom_moved_in_this_functional": true, "nearest_atoms_Å": {"F": [2.28, 2.3, 2.32, 2.37, 2.45, 2.47, 2.54, 2.56, 3.02]}, "guest_off_its_site_Å": 0.25, "largest_move_of_a_host_atom_Å": 0.27, "the_cell's_moment_μB": 0, "highest_filled_orbital": {"eV": 5.66, "percent_on_the_guest": 96}, "lowest_empty_orbital": {"eV": 8.68, "percent_on_the_guest": 20}}, "-4": {"is_settled": false, "nearest_atoms_Å": {"F": [2.14, 2.35, 2.56, 2.92, 3.01, 3.05], "Y": [2.77, 2.85, 2.9]}, "guest_off_its_site_Å": 1.29, "largest_move_of_a_host_atom_Å": 1.63, "the_cell's_moment_μB": 0, "highest_filled_orbital": {"eV": 5.57, "percent_on_the_guest": 44}, "lowest_empty_orbital": {"eV": 8.52, "percent_on_the_guest": 13}}}}, "HSE06": {"moments_and_shares": "Hirshfeld's and Voronoi's, in our DFT code", "nearest_atoms_of_the_replaced_atom_Å": {"F": [2.29, 2.29, 2.29, 2.3, 2.3, 2.3, 2.3, 2.3, 2.51]}, "by_charge": {"+4": {"is_settled": false, "nearest_atoms_Å": {"F": [1.87, 1.87, 1.89, 1.89, 1.9, 1.92, 2.68, 3.24], "Y": [3.16]}, "guest_off_its_site_Å": 0.79, "largest_move_of_a_host_atom_Å": 1.64, "the_cell's_moment_μB": 2, "moment_on_the_guest_μB": 1.29, "highest_filled_orbital": {"eV": 0.1, "percent_on_the_guest": 0}, "lowest_empty_orbital": {"eV": 2.64, "percent_on_the_guest": 0}}, "+1": {"is_settled": false, "nearest_atoms_Å": {"F": [1.83, 1.87, 1.9, 1.91, 1.91, 2.56, 2.62, 2.9, 3.09]}, "guest_off_its_site_Å": 0.61, "largest_move_of_a_host_atom_Å": 0.41, "the_cell's_moment_μB": 3, "moment_on_the_guest_μB": 1.27, "highest_filled_orbital": {"eV": 0.21, "percent_on_the_guest": 0}, "lowest_empty_orbital": {"eV": 2.72, "percent_on_the_guest": 68}}, "0": {"is_settled": false, "nearest_atoms_Å": {"F": [1.84, 1.88, 1.88, 1.91, 1.93, 2.76, 2.76, 2.82, 3.13]}, "guest_off_its_site_Å": 0.56, "largest_move_of_a_host_atom_Å": 0.35, "the_cell's_moment_μB": 2, "moment_on_the_guest_μB": 1.28, "highest_filled_orbital": {"eV": 0.29, "percent_on_the_guest": 0}, "lowest_empty_orbital": {"eV": 2.73, "percent_on_the_guest": 68}}, "-1": {"is_settled": false, "nearest_atoms_Å": {"F": [1.93, 1.96, 1.97, 1.97, 2.77, 2.77, 2.8, 2.8, 2.84]}, "guest_off_its_site_Å": 0.81, "largest_move_of_a_host_atom_Å": 0.26, "the_cell's_moment_μB": 1, "moment_on_the_guest_μB": 0.84, "highest_filled_orbital": {"eV": 0.41, "percent_on_the_guest": 56}, "lowest_empty_orbital": {"eV": 5.8, "percent_on_the_guest": 82}}, "-2": {"is_settled": false, "nearest_atoms_Å": {"F": [2.3, 2.31, 2.32, 2.37, 2.46, 2.47, 2.54, 2.56, 3.02]}, "guest_off_its_site_Å": 0.25, "largest_move_of_a_host_atom_Å": 0.26, "the_cell's_moment_μB": 0, "highest_filled_orbital": {"eV": 4.93, "percent_on_the_guest": 93}, "lowest_empty_orbital": {"eV": 10.21, "percent_on_the_guest": 19}}, "-4": {"is_settled": false, "nearest_atoms_Å": {"F": [2.15, 2.35, 2.58, 2.93, 3.01, 3.08], "Y": [2.79, 2.87, 2.92]}, "guest_off_its_site_Å": 1.24, "largest_move_of_a_host_atom_Å": 1.62, "the_cell's_moment_μB": 0, "highest_filled_orbital": {"eV": 6.49, "percent_on_the_guest": 46}, "lowest_empty_orbital": {"eV": 9.99, "percent_on_the_guest": 17}}}}, "DD-RSH-CAM": {"moments_and_shares": "Hirshfeld's and Voronoi's, in our DFT code", "nearest_atoms_of_the_replaced_atom_Å": {"F": [2.27, 2.28, 2.29, 2.29, 2.29, 2.29, 2.31, 2.31, 2.55]}, "by_charge": {"+4": {"is_settled": false, "nearest_atoms_Å": {"F": [1.83, 1.85, 1.86, 1.87, 1.87, 1.88, 2.71, 2.82, 3.11]}, "guest_off_its_site_Å": 0.87, "largest_move_of_a_host_atom_Å": 1.76, "the_cell's_moment_μB": 2, "moment_on_the_guest_μB": 1.57, "highest_filled_orbital": {"eV": 0.12, "percent_on_the_guest": 0}, "lowest_empty_orbital": {"eV": 6.44, "percent_on_the_guest": 0}}, "+1": {"is_settled": false, "nearest_atoms_Å": {"F": [1.8, 1.83, 1.85, 1.85, 1.86, 2.62, 2.63, 2.98, 3.09]}, "guest_off_its_site_Å": 0.65, "largest_move_of_a_host_atom_Å": 0.45, "the_cell's_moment_μB": 3, "moment_on_the_guest_μB": 1.58, "highest_filled_orbital": {"eV": 0.21, "percent_on_the_guest": 0}, "lowest_empty_orbital": {"eV": 7.87, "percent_on_the_guest": 0}}, "0": {"is_settled": false, "nearest_atoms_Å": {"F": [1.81, 1.83, 1.83, 1.86, 1.87, 2.85, 2.88, 2.92, 3.12]}, "guest_off_its_site_Å": 0.63, "largest_move_of_a_host_atom_Å": 0.41, "the_cell's_moment_μB": 2, "moment_on_the_guest_μB": 1.58, "highest_filled_orbital": {"eV": 0.26, "percent_on_the_guest": 0}, "lowest_empty_orbital": {"eV": 8.05, "percent_on_the_guest": 82}}, "-1": {"is_settled": false, "nearest_atoms_Å": {"F": [1.92, 1.94, 1.98, 1.98, 2.77, 2.77, 2.82, 2.82, 2.86]}, "guest_off_its_site_Å": 0.8, "largest_move_of_a_host_atom_Å": 0.28, "the_cell's_moment_μB": 1, "moment_on_the_guest_μB": 0.92, "highest_filled_orbital": {"eV": 0.24, "percent_on_the_guest": 0}, "lowest_empty_orbital": {"eV": 12.67, "percent_on_the_guest": 80}}, "-2": {"is_settled": false, "nearest_atoms_Å": {"F": [2.32, 2.33, 2.34, 2.37, 2.49, 2.5, 2.57, 2.58, 3.07]}, "guest_off_its_site_Å": 0.26, "largest_move_of_a_host_atom_Å": 0.27, "the_cell's_moment_μB": 0, "highest_filled_orbital": {"eV": 4.28, "percent_on_the_guest": 93}, "lowest_empty_orbital": {"eV": 13.67, "percent_on_the_guest": 14}}, "-4": {"is_settled": false, "nearest_atoms_Å": {"F": [2.17, 2.35, 2.65, 3.02, 3.03, 3.04], "Y": [2.85, 2.95, 2.97]}, "guest_off_its_site_Å": 1.14, "largest_move_of_a_host_atom_Å": 1.63, "the_cell's_moment_μB": 0, "highest_filled_orbital": {"eV": 8.23}, "lowest_empty_orbital": {"eV": 13.34, "percent_on_the_guest": 17}}}}}, "structure": {"host": {"relaxed_in": "r²SCAN", "relaxed_by": "our DFT code", "cell": {"a": 6.373, "b": 6.861, "c": 4.377}, "sites": [["Y", "4c", 0.1311, 0.25, 0.0619], ["F", "4c", 0.4773, 0.25, 0.9116], ["F", "8d", 0.1653, 0.5632, 0.8795]], "starting_structure": "a measured one from the Crystallography Open Database"}, "defect_in_r²SCAN": {"supercell_vectors_Å": [[6.373, -6.861, 4.377], [-6.373, -6.861, -4.377], [6.373, 0.0, -8.753]], "the_16_nearest_atoms_from_the_guest_by_charge_Å": {"+3, not settled": [["F", 1.61, -0.23, 0.66], ["F", -1.64, -0.11, -0.62], ["F", 0.42, -1.01, -1.41], ["F", -0.6, 0.91, 1.43], ["F", -0.37, -2.21, 0.71], ["F", 0.87, 1.39, -1.81], ["F", 1.57, 2.39, 0.6], ["F", -1.6, 2.46, -0.43], ["F", 0.52, -1.06, 2.82], ["F", -0.5, 1.47, -2.7], ["F", 2.61, 1.14, -1.31], ["Y", -1.43, -2.51, -1.34], ["F", -2.63, -1.02, 1.63], ["Y", -3.0, 1.14, 0.88], ["Y", 1.81, -2.48, 1.52], ["F", 2.75, -2.36, -0.58]], "+1, not settled": [["F", 0.15, 1.77, -0.55], ["F", 1.81, -0.42, -0.46], ["F", -0.96, -0.43, -1.6], ["F", -1.71, 0.73, 0.55], ["F", 0.97, 0.72, 1.54], ["F", 0.09, -2.6, -0.52], ["F", 1.15, -1.81, 1.61], ["F", -2.05, -1.81, 0.6], ["F", 1.15, 0.86, -2.75], ["F", -1.25, -0.5, 2.8], ["F", 1.15, -1.75, -2.76], ["Y", -1.82, 3.04, -0.25], ["Y", 2.99, -0.47, 1.93], ["F", -0.81, 3.02, 1.79], ["Y", -3.28, -0.47, 1.91], ["F", 2.36, 2.99, 0.42]], "0, not settled": [["F", 0.15, 1.79, -0.56], ["F", 1.81, -0.39, -0.47], ["F", -0.96, -0.38, -1.63], ["F", -1.71, 0.77, 0.54], ["F", 0.98, 0.77, 1.53], ["F", 0.09, -2.61, -0.53], ["F", 1.21, -1.75, 1.67], ["F", -2.07, -1.76, 0.55], ["F", -1.25, -0.46, 2.81], ["F", 1.16, 0.9, -2.76], ["F", 1.16, -1.7, -2.78], ["Y", -1.81, 3.06, -0.25], ["Y", 2.98, -0.45, 1.95], ["F", -0.81, 3.05, 1.78], ["Y", -3.23, -0.46, 1.9], ["F", -3.07, 1.71, -1.57]], "-1, not settled": [["F", -1.32, 0.0, -1.4], ["F", 1.95, 0.0, 0.12], ["F", -0.06, 1.96, -0.05], ["F", -0.06, -1.96, -0.05], ["F", 1.0, 1.26, -2.23], ["F", 1.0, -1.26, -2.23], ["F", 1.06, 1.32, 2.22], ["F", 1.06, -1.32, 2.22], ["F", -2.31, 1.32, 1.01], ["F", -2.31, -1.33, 1.01], ["Y", 2.91, 0.0, -1.99], ["F", -1.42, 0.0, 3.28], ["Y", -0.3, 0.0, -3.67], ["Y", 2.81, 0.0, 2.42], ["Y", 1.21, 3.41, -1.41], ["Y", 1.21, -3.41, -1.4]], "-2, not settled": [["F", 0.11, -2.2, -0.58], ["F", 0.11, 2.22, -0.58], ["F", -1.1, 0.02, -2.04], ["F", 2.34, 0.01, -0.4], ["F", 1.24, -1.32, 1.66], ["F", 1.23, 1.35, 1.66], ["F", -2.11, -1.33, 0.48], ["F", -2.12, 1.35, 0.49], ["F", -1.23, 0.01, 2.76], ["F", 1.22, -1.28, -2.76], ["F", 1.22, 1.3, -2.76], ["Y", 3.0, 0.01, 1.81], ["Y", -3.2, 0.01, 1.84], ["Y", -1.77, -3.36, -0.29], ["Y", -1.77, 3.38, -0.3], ["Y", 3.08, 0.01, -2.46]], "-4, not settled": [["F", 0.35, 0.65, -2.01], ["F", 1.48, -1.81, -0.28], ["F", -1.09, 2.14, 0.89], ["Y", -2.0, 0.39, 1.89], ["Y", -0.53, -2.79, -0.13], ["Y", -1.92, 0.46, -2.11], ["F", -1.93, -1.82, 1.23], ["F", -0.14, 0.33, 2.99], ["F", -1.98, -1.75, -1.53], ["F", 1.31, 2.81, -0.31], ["F", -3.21, 0.49, -0.26], ["F", 2.48, -0.83, 1.96], ["F", -1.83, 2.66, -1.5], ["F", 0.39, -2.92, 2.01], ["F", 2.47, 1.81, 1.88], ["F", 2.48, -0.83, -2.59]]}}}, "notes": {"on all the methods": ["Charges from +4 to −4 were calculated, in a supercell of 96 atoms whose images lie 10.3 Å apart. There, at one mean-value k-point, away from Γ, VASP relaxed 87 defect structures with PBEsol, and then, with r²SCAN, the best at each charge that the defect held. A relaxation stops, often at its first step in the second functional, once it is predicted to gain under 4 meV more in the first or 8 meV in the second (16 after its first step), and that gain is counted. One that runs out of steps may have up to 50 meV left. The size correction (after Kumagai and Oba) uses a static permittivity of 9.2 to 14.2 by axis.", "Only the nearest neighbours are listed, so longer bonds may be left out.", "Every value leaves out spin–orbit coupling, which in r²SCAN hardly changes the host's gap.", "The host was relaxed with its symmetry kept. On a coarser k-mesh that both codes took, VASP's gap with the supercell's PAW files differs from our DFT code's in HSE06 by −0.010 eV (−0.1%), and in DD-RSH-CAM by −0.026 eV (−0.2%).", "DD-RSH-CAM's share of exact exchange comes from the electronic permittivity in r²SCAN, and wasn't made self-consistent. Fitted to the screening in the random-phase approximation on r²SCAN's bands, its inverse range is 1.52 Å⁻¹.", "The search can miss a lower structure. In the quickest 59 settled defects of a random sample, twelve further random starting structures at each charge that they held lowered the least energy at some Fermi level by over 0.1 eV in 8, in r²SCAN's first supercell, and by up to 1.3 eV (26% of that gap). This record's search had no such random structures.", "To scale any error here, 0.1 eV is 0.98% of this crystal's gap in HSE06. The tests and other runs of ours that the methods' notes cite mostly used earlier builds of the programs."], "on r²SCAN": ["The band edges are HSE06's, by our DFT code, 10.3 eV apart, with the top placed by VASP. Aligned by the mean electrostatic potential, HSE06's valence-band top lies 1.09 eV below r²SCAN's, and its conduction-band bottom 0.48 eV above r²SCAN's, whose gap is 8.68 eV with the supercell's settings. Unless it is said below, a deep level stays put while those edges move, so its depth changes by that edge's shift.", "The defect's levels aren't settled, since at a charge of 0 a run didn't finish or didn't settle.", "The study goes on without counting those runs of the defect, so none of the numbers below is settled. As the Fermi level rises through the gap, the defect's charge goes from +3 to +1, then 0, then −1, then −2, then −4. (+3/+1) lies 0.33 eV above the valence-band top and 9.93 eV below the conduction-band bottom. It takes more than one electron at once (negative U), and there the charge +2 lies 0.45 eV higher. (+1/0) lies 1.22 eV above the valence-band top and 9.04 eV below the conduction-band bottom. (0/−1) lies 2.39 eV above the valence-band top and 7.86 eV below the conduction-band bottom. (−1/−2) lies 5.72 eV above the valence-band top and 4.53 eV below the conduction-band bottom. (−2/−4) lies 9.33 eV above the valence-band top and 0.93 eV below the conduction-band bottom. It takes more than one electron at once (negative U), and there the charge −3 lies 0.91 eV higher.", "At a charge of −2, it has 8 F at 2.28 to 2.56 Å, where Y had 9 F at 2.29 to 2.50 Å (of which 1 F is now 3.02 Å away), and lies 0.3 Å off the site. At a charge of −1, with one unpaired electron and 79% of the atoms' spin on one Cu, it has 4 F at 1.92 to 1.96 Å, where Y had 9 F at 2.29 to 2.50 Å (of which 5 F are now 2.79 to 3.58 Å away), and lies 0.8 Å off the site. At a charge of 0, with two unpaired electrons and 57% of the atoms' spin on one Cu, it has 5 F at 1.88 to 1.97 Å, where Y had 9 F at 2.29 to 2.50 Å (of which 4 F are now 2.67 to 3.11 Å away), and lies 0.5 Å off the site. At a charge of −4, it has 3 F at 2.14 to 2.56 Å, where Y had 9 F at 2.29 to 2.50 Å (of which 6 F are now 2.92 to 3.68 Å away), and lies 1.3 Å off the site, and one F atom has moved 1.6 Å away from the defect's site. At a charge of +1, with three unpaired electrons and 38% of the atoms' spin on one Cu, it has 5 F at 1.86 to 1.96 Å, where Y had 9 F at 2.29 to 2.50 Å (of which 4 F are now 2.66 to 3.10 Å away), and lies 0.5 Å off the site.", "Formation energy, not settled: −0.56 eV with the Fermi level in mid-gap (0.31 eV at the valence-band top and −12.08 eV at the conduction-band bottom), under the conditions of growth that favour the defect most, with chemical potentials, counted from the elements at 0 K, of −3.33 eV for Cu and −14.64 eV for Y, in equilibrium with solid CuF₃ from our own calculations. Where the energy is below zero, the defect would form until it had moved the Fermi level.", "At a charge of −2 the defect can capture a hole from the valence-band top, which frees 5.72 eV. Its luminescence isn't settled, since its levels aren't, so these numbers are only for information. The atoms then move, by 5.3 amu^½ Å in mass-weighted distance, and give 1.85 eV to phonons, so the emission peaks at 3.87 eV. Of that relaxation, 0.56 eV is the correction for the cell's size, mostly for the ions' polarisation beyond it. The motion and its forces are only those within the cell. By the forces that set off that motion, the phonons' mean energy is 41 meV, and so the Huang–Rhys factor is 45. That makes the band 0.65 eV wide at half its height in the cold, and 0.80 eV at 300 K. The two states' parabolas cross 2.0 eV up, which is the classical barrier to capture without light. Any error in HSE06's gap passes into these energies.", "At a charge of +2 and 0 at least one starting structure didn't settle, or moved atoms too far out for this cell, and is left out. Where Cu has a partly filled d or f shell, its levels are less sure, since r²SCAN misplaces such a shell. The search stops at a charge of −4, though the defect may have room for more electrons. So a level may be missing, and the formation energy too high where the Fermi level is high.", "The chemical potentials rest on energies at 0 K in r²SCAN, by our DFT code, of the elements, the host and any competing phases, each relaxed within its symmetry and searched for lower magnetic states in small cells. Those phases were picked from lists of known and predicted crystals by earlier calculations and learned potentials' estimates, so one may have been missed. Unmeasured cells that seem to be only the host with a little of the guest weren't counted.", "The formation energy depends only on the difference between the two chemical potentials, and other pairs may give the same.", "The potentials depend on a compound of which our lists have no measured structure. If it isn't really so stable, the defect would usually cost less."], "on HSE06": ["The defect's levels aren't settled, since at a charge of 0 a run didn't finish or didn't settle. The study goes on without counting those runs of the defect, so none of the numbers below is settled.", "Our DFT code then relaxed the perfect cell and 14 of the defect's structures in HSE06, on the same lattice. The perfect cell's atoms moved by up to 0.01 Å, which gained 0.02 eV, and the defect's structures were given the same moves beforehand. The valence-band top and the gap of 10.23 eV are HSE06's by our DFT code for the crystal's own cell, whose atoms were relaxed likewise, but on a k-mesh and with its symmetry kept. That narrowed the gap by 0.03 eV.", "At each structure's end our DFT code searched for a lower electronic state, with the net spin free. The atoms were held in that search, so it can miss a state that is lower only once they have moved. For the states that count it found none more than 0.03 eV lower.", "At a charge of +3 the defect was also relaxed from the structure and spin that it has in DD-RSH-CAM, which gave the state that counts, whose gain on relaxing is from there. At a charge of +2 the defect was also relaxed from the structure and spin that it has in DD-RSH-CAM, which gave the state that counts, whose gain on relaxing is from there. At a charge of +1 the defect was also relaxed from the structure and spin that it has in DD-RSH-CAM, which gave no clearly lower state that it holds tightly.", "As the Fermi level rises through the gap, the defect's charge goes from +4 to +1, then 0, then −1, then −2, then −4. (+4/+1) lies 0.59 eV above the valence-band top and 9.63 eV below the conduction-band bottom. It takes more than one electron at once (negative U), and there the charge +3 lies 0.21 eV higher and +2 lies 0.42 eV higher. (+1/0) lies 1.22 eV above the valence-band top and 9.01 eV below the conduction-band bottom. (0/−1) lies 1.83 eV above the valence-band top and 8.39 eV below the conduction-band bottom. (−1/−2) lies 5.71 eV above the valence-band top and 4.51 eV below the conduction-band bottom. (−2/−4) lies 9.55 eV above the valence-band top and 0.67 eV below the conduction-band bottom. It takes more than one electron at once (negative U), and there the charge −3 lies 0.80 eV higher.", "Counting from the valence-band top, the study from r²SCAN's energies, in HSE06's gap of 10.26 eV on r²SCAN's structure, has (+3/+1) at 0.33 eV; (+1/0) at 1.22 eV; (0/−1) at 2.39 eV; (−1/−2) at 5.72 eV; (−2/−4) at 9.33 eV.", "At a charge of −2, it has 8 F at 2.30 to 2.56 Å, where Y had 9 F at 2.29 to 2.51 Å (of which 1 F is now 3.02 Å away), and lies 0.3 Å off the site. At a charge of −1, with one unpaired electron and 84% of the atoms' spin on one Cu, it has 4 F at 1.93 to 1.97 Å, where Y had 9 F at 2.29 to 2.51 Å (of which 5 F are now 2.80 to 3.57 Å away), and lies 0.8 Å off the site. At a charge of 0, with two unpaired electrons and 64% of the atoms' spin on one Cu, it has 5 F at 1.84 to 1.93 Å, where Y had 9 F at 2.29 to 2.51 Å (of which 4 F are now 2.76 to 3.14 Å away), and lies 0.6 Å off the site. At a charge of −4, it has 3 F at 2.15 to 2.58 Å, where Y had 9 F at 2.29 to 2.51 Å (of which 6 F are now 2.93 to 3.64 Å away), and lies 1.2 Å off the site, and one F atom has moved 1.6 Å away from the defect's site. At a charge of +1, with three unpaired electrons and 42% of the atoms' spin on one Cu, it has 5 F at 1.83 to 1.91 Å, where Y had 9 F at 2.29 to 2.51 Å (of which 4 F are now 2.56 to 3.16 Å away), and lies 0.6 Å off the site.", "The defect's own relaxation in HSE06 gained 2.07 eV at +4, 0.62 eV at +3, 0.21 eV at +2, 0.76 eV at +1, 0.06 eV at 0, 0.01 eV at −1, 0.01 eV at −2, 0.09 eV at −3 and 0.03 eV at −4.", "At a charge of −2 the defect can capture a hole from the valence-band top, which frees 5.71 eV. Its luminescence isn't settled, since its levels aren't, so these numbers are only for information. The atoms then move, by 5.2 amu^½ Å in mass-weighted distance, and give 2.01 eV to phonons, so the emission peaks at 3.70 eV. Of that relaxation, 0.56 eV is the correction for the cell's size, mostly for the ions' polarisation beyond it. The motion and its forces are only those within the cell. By the forces that set off that motion, the phonons' mean energy is 43 meV, and so the Huang–Rhys factor is 47. That makes the band 0.69 eV wide at half its height in the cold, and 0.84 eV at 300 K. The two states' parabolas cross 1.7 eV up, which is the classical barrier to capture without light. Any error in HSE06's gap passes into these energies.", "At a charge of +2 and 0 at least one starting structure didn't settle, or moved atoms too far out for this cell, and is left out. Where Cu has a partly filled d or f shell, its levels are less sure, since its starting structures and spins come from semilocal functionals, and a hybrid too can misplace such a shell. The search stops at a charge of −4, though the defect may have room for more electrons. So a level may be missing where the Fermi level is high.", "No charge more positive than +4 was calculated, though it may reach one, so a level may be missing, and the formation energy too high."], "on DD-RSH-CAM": ["The defect's levels aren't settled, since at a charge of 0 a run didn't finish or didn't settle. The study goes on without counting those runs of the defect, so none of the numbers below is settled.", "Our DFT code then relaxed the perfect cell and 13 of the defect's structures in DD-RSH-CAM, on the same lattice. The perfect cell's atoms moved by up to 0.03 Å, which gained 0.12 eV, and the defect's structures were given the same moves beforehand. The valence-band top and the gap of 13.52 eV are DD-RSH-CAM's by our DFT code for the crystal's own cell, whose atoms were relaxed likewise, but on a k-mesh and with its symmetry kept. That narrowed the gap by 0.08 eV. DD-RSH-CAM's share of exact exchange falls from 100% at short range to 39% at long range, which is the inverse of the crystal's electronic permittivity, and is half way between at 0.3 Å.", "At each structure's end our DFT code searched for a lower electronic state, with the net spin free. The atoms were held in that search, so it can miss a state that is lower only once they have moved. At a charge of +3 the state that counts is that search's, with three unpaired electrons, and lies 0.74 eV below the state with one unpaired electron from which the search began, which is part of its gain on relaxing. At a charge of +2 the state that counts is that search's, with two unpaired electrons, and lies 1.39 eV below the state with no net spin from which the search began, which is part of its gain on relaxing.", "At a charge of +3 the defect was also relaxed from the structure and spin that it has in HSE06, which gave the state that counts, whose gain on relaxing is from there. At a charge of +1 the defect was also relaxed from the structure and spin that it has in HSE06, which gave the state that counts, whose gain on relaxing is from there.", "As the Fermi level rises through the gap, the defect's charge goes from +4 to +1, then 0, then −1, then −2, then −4. (+4/+1) lies 2.96 eV above the valence-band top and 10.56 eV below the conduction-band bottom. It takes more than one electron at once (negative U), and there the charge +3 lies 0.05 eV higher and +2 lies 0.41 eV higher. (+1/0) lies 3.38 eV above the valence-band top and 10.14 eV below the conduction-band bottom. (0/−1) lies 3.91 eV above the valence-band top and 9.61 eV below the conduction-band bottom. (−1/−2) lies 9.06 eV above the valence-band top and 4.45 eV below the conduction-band bottom. (−2/−4) lies 12.16 eV above the valence-band top and 1.36 eV below the conduction-band bottom. It takes more than one electron at once (negative U), and there the charge −3 lies 0.65 eV higher.", "Counting from the valence-band top, the study from r²SCAN's energies, in HSE06's gap of 10.3 eV, has (+3/+1) at 0.33 eV; (+1/0) at 1.22 eV; (0/−1) at 2.39 eV; (−1/−2) at 5.72 eV; (−2/−4) at 9.33 eV. That puts (+3/+1) 9.93 eV, (+1/0) 9.04 eV, (0/−1) 7.86 eV, (−1/−2) 4.53 eV and (−2/−4) 0.93 eV below HSE06's conduction-band bottom.", "At a charge of −2, it has 8 F at 2.32 to 2.58 Å, where Y had 9 F at 2.27 to 2.55 Å (of which 1 F is now 3.07 Å away), and lies 0.3 Å off the site. At a charge of −1, with one unpaired electron and 92% of the atoms' spin on one Cu, it has 4 F at 1.92 to 1.98 Å, where Y had 9 F at 2.27 to 2.55 Å (of which 5 F are now 2.82 to 3.62 Å away), and lies 0.8 Å off the site. At a charge of 0, with two unpaired electrons and 79% of the atoms' spin on one Cu, it has 5 F at 1.81 to 1.87 Å, where Y had 9 F at 2.27 to 2.55 Å (of which 4 F are now 2.85 to 3.22 Å away), and lies 0.6 Å off the site. At a charge of −4, it has 3 F at 2.17 to 2.65 Å, where Y had 9 F at 2.27 to 2.55 Å (of which 6 F are now 3.02 to 3.59 Å away), and lies 1.1 Å off the site, and one F atom has moved 1.6 Å away from the defect's site. At a charge of +1, with three unpaired electrons and 52% of the atoms' spin on one Cu, it has 5 F at 1.80 to 1.86 Å, where Y had 9 F at 2.27 to 2.55 Å (of which 4 F are now 2.62 to 3.22 Å away), and lies 0.6 Å off the site.", "The defect's own relaxation in DD-RSH-CAM gained 3.84 eV at +4, 1.12 eV at +3, 6.42 eV at +2, 0.11 eV at +1, 0.30 eV at 0, 0.04 eV at −1, 0.06 eV at −2, 0.23 eV at −3 and 0.21 eV at −4.", "At a charge of −2 the defect can capture a hole from the valence-band top, which frees 9.06 eV. Its luminescence isn't settled, since its levels aren't, so these numbers are only for information. The atoms then move, by 5.2 amu^½ Å in mass-weighted distance, and give 2.13 eV to phonons, so the emission peaks at 6.93 eV. Of that relaxation, 0.60 eV is the correction for the cell's size, mostly for the ions' polarisation beyond it. The motion and its forces are only those within the cell. By the forces that set off that motion, the phonons' mean energy is 42 meV, and so the Huang–Rhys factor is 51. That makes the band 0.70 eV wide at half its height in the cold, and 0.86 eV at 300 K. The two states' parabolas cross 5.6 eV up, which is the classical barrier to capture without light. Any error in DD-RSH-CAM's gap passes into these energies.", "At a charge of +2 and 0 at least one starting structure didn't settle, or moved atoms too far out for this cell, and is left out. Where Cu has a partly filled d or f shell, its levels are less sure, since its starting structures and spins come from semilocal functionals, and a hybrid too can misplace such a shell. The search stops at a charge of −4, though the defect may have room for more electrons. So a level may be missing where the Fermi level is high.", "No charge more positive than +4 was calculated, though it may reach one, so a level may be missing, and the formation energy too high."]}, "run_times": ["HSE06 single point, with a search for lower states, in our DFT code (96 atoms): 589 s on 8 vCPUs (AMD EPYC).", "HSE06 relaxation, with a search for lower states, in our DFT code, 2 runs (96 atoms): 277 to 1,233 s each on 8 vCPUs (AMD EPYC, Intel Xeon).", "HSE06 band edges of the host in our DFT code (16 atoms): 16 s on 16 vCPUs (AMD EPYC).", "HSE06 relaxation of the host's own cell in our DFT code (16 atoms): 85 s on 8 vCPUs (AMD EPYC).", "HSE06 band edges of the host in our DFT code (16 atoms): 59 s on 8 vCPUs (AMD EPYC).", "HSE06 relaxation, with a search for lower states, in our DFT code, 11 runs (96 atoms): 29 to 198 s each on one H100.", "HSE06 relaxation, with a search for lower states, in our DFT code, 3 runs (96 atoms): 18 to 41 s each on one H200.", "DD-RSH-CAM single point, with a search for lower states, in our DFT code (96 atoms): 983 s on 8 vCPUs (AMD EPYC).", "DD-RSH-CAM relaxation, with a search for lower states, in our DFT code, 4 runs (96 atoms): 832 to 20,184 s each on 8 vCPUs (AMD EPYC, Intel Xeon).", "DD-RSH-CAM band edges of the host in our DFT code (16 atoms): 34 s on 16 vCPUs (AMD EPYC).", "DD-RSH-CAM relaxation of the host's own cell in our DFT code (16 atoms): 115 s on 8 vCPUs (AMD EPYC).", "DD-RSH-CAM band edges of the host in our DFT code (16 atoms): 91 s on 8 vCPUs (AMD EPYC).", "DD-RSH-CAM relaxation, with a search for lower states, in our DFT code, 4 runs (96 atoms): 71 to 243 s each on one H200.", "DD-RSH-CAM relaxation, with a search for lower states, in our DFT code, 7 runs (96 atoms): 39 to 214 s each on one H100.", "HSE06 single point, with a search for lower states, in our DFT code (96 atoms): 28 s on one H200.", "DD-RSH-CAM single point, with a search for lower states, in our DFT code (96 atoms): 80 s on one H100."]}